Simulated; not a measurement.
{"formula": "NbCoNiZn", "space_group": "F-43m", "property": "magnetocrystalline anisotropy and orbital moments", "method": {"name": "r²SCAN with spin–orbit coupling, by second variation with a local stand-in for r²SCAN's exchange–correlation kernel in the spins' response", "program": "dft", "known_error": "We haven't tested its orbital moments against measurements."}, "notes": ["Orbital moments are means over a site's atoms, within atomic spheres, in second variation, and positive where parallel to the atom's spin.", "The finest k-mesh has 729 points, with 42 empty bands and a smearing of 0.1 eV.", "The remaining notes are on the crystal's structure and ground state.", "r²SCAN puts the magnetic metals Cr, Fe and Co too low in energy beside many of their compounds, so one that has been made can seem unstable, most of all where that element is among its competing phases.", "r²SCAN can give a metal moments that are too large, or that the real one lacks, and can choose the wrong order."], "caution": "The crystal's structure or ground state is in some doubt; see the notes after the results.", "structure": {"cell": {"a": 5.93}, "sites": [["Nb", "4a", 0, 0, 0], ["Co", "4c", 0.25, 0.25, 0.25], ["Ni", "4d", 0.75, 0.75, 0.75], ["Zn", "4b", 0.5, 0.5, 0.5]], "relaxed_in": "r²SCAN", "starting_structure": "a calculated one from the Alexandria database"}, "values": {"anisotropy_constant_MJ_per_m3": null, "spin_magnetisation_T": 0.45, "orbital_moments_μB": {"spins along a": {"Nb": 0.003, "Co": 0.045, "Ni": 0.029}}}, "ground_state": {"method": "r²SCAN", "program": "dft", "energy_above_hull_meV_per_atom": 5, "magnetic_order": "ferromagnetic"}, "notes_on_the_results": {"notes": ["Spin–orbit coupling is added to the collinear state by second variation. In r²SCAN the spin moments within atomic spheres are Nb 0.04, Co 1.45, Ni 0.59 μB.", "The crystal and its order are cubic, so to second order in the coupling no direction is favoured. The fourth-order constant that is left isn't calculated. In a metal it is usually some hundredths of a MJ/m³, but can be much more where an atom has a large orbital moment.", "The remaining notes are on the crystal's structure and ground state.", "The crystal's relaxation moved far from the starting structure.", "The crystal's relaxation began in space group I-4m2 with 4 atoms in the primitive cell, and ended within 0.03 Å of the higher symmetry of space group F-43m."]}, "run_times": {"this_property": ["r²SCAN single point with force-theorem magnetic anisotropy (4 atoms, 9×9×9 k-mesh, spin-polarised): 49 s on 4 vCPUs (Intel Xeon)."]}}